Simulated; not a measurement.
{"formula": "Ca2MnO4", "space_group": "I4/mmm", "property": "effective masses", "method": {"name": "r²SCAN+U without spin–orbit coupling or phonons, as the bare bands' conductivity masses, averaged over each edge's carriers at 300 K", "program": "The DFT code and BoltzTraP2 26.3.1", "known_error": "We have no test on magnets, whose masses depend strongly on the functional and the U."}, "notes": ["A carrier's mass is the harmonic mean over directions.", "The distance to the next band is the least at one k-point, among the states within 0.1 eV of the edge.", "The masses are averaged over magnetic domains.", "The moments are held in their order, which a real crystal may have lost at 300 K. Another order, even of nearly the same energy, can halve or double a heavy mass.", "Values are capped at 50 mₑ. A heavier mass is only rough, and the interpolation's noise can make it far too light.", "These masses can depend strongly on the U, and with the same U two codes differed by a quarter in one of our tests. Real carriers in such a crystal may hop as small polarons, which are left out.", "The remaining notes are on the crystal's structure and ground state.", "A real form can lie above another if it is made at high pressure or temperature. DFT can also misrank two forms, as r²SCAN puts rutile above anatase, and hcp Co above bcc.", "In our tests on oxides, the gap in r²SCAN with a U missed measured ones by 0.5 eV on average, and was about as often too wide as too narrow.", "r²SCAN+U can choose the wrong magnetic order, or give one to a crystal that really has none."], "caution": "Some of these results are doubtful; see the notes after them.", "values": {"electron_mass_mₑ": 0.43, "electron_masses_by_direction_mₑ": {"in the ab plane": 0.29, "along c": "over 50"}, "electron_density_of_states_mass_mₑ": 1.5, "effective_density_of_conduction_states_at_300_K_per_cm3": 4.8e+19, "distance_to_the_next_conduction_band_of_its_spin_eV": 0.99, "hole_mass_mₑ": 1.7, "hole_masses_by_direction_mₑ": {"in the ab plane": 2.7, "along c": 0.98}, "hole_density_of_states_mass_mₑ": 2.9, "effective_density_of_valence_states_at_300_K_per_cm3": 1.2e+20, "distance_to_the_next_valence_band_of_its_spin_eV": 0.09}, "structure": {"cell": {"a": 3.692, "c": 11.815}, "sites": [["Ca", "4e", 0, 0, 0.3547], ["Mn", "2a", 0, 0, 0], ["O", "4c", 0, 0.5, 0], ["O", "4e", 0, 0, 0.1628]], "relaxed_in": "r²SCAN+U (U = 1.7 eV on Mn)", "starting_structure": "a calculated one from the Materials Project"}, "ground_state": {"method": "r²SCAN+U", "program": "dft", "energy_above_hull_meV_per_atom": 7, "magnetic_order": "antiferromagnetic"}, "notes_on_the_results": {"notes": ["Electrons: 0.29 mₑ in the ab plane and 5200 along c, with a harmonic mean of 0.43. Their density-of-states mass, with all bands and valleys, is 1.55 mₑ. At the edge's own wavevector, the next band of its spin lies 1.43 eV higher. Among the states within 0.1 eV of the edge, that vertical distance falls to about 0.99 eV.", "The gap of these bands, 1.40 eV, is well under HSE06's, 2.56, but HSE06 can overstate the gaps of such compounds, so either may be the nearer.", "The magnetic cell is twice as large as the crystal's primitive cell. That folds the bands, so the next band can be the same one, brought from another wavevector.", "The remaining notes are on the crystal's structure and ground state.", "The crystal lies 7 meV per atom above another structure of this formula, one from the Materials Project in space group I4_1/acd."]}, "run_times": {"this_property": ["r²SCAN+U single point with band energies, 6 runs (14 atoms, 256 k-points, spin-polarised): from 11 s (bands at 69 k-points) to 32 s (bands at 288 k-points) on 16 vCPUs (AMD EPYC), summing to 2.3 min.", "BoltzTraP2, band interpolation and Boltzmann transport (14 atoms, 12 bands, 840 irreducible k-points): 53 s on 4 vCPUs (AMD EPYC).", "Together these used 40 vCPU-minutes."]}}